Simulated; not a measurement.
{"formula": "YNbRh2Sb2", "space_group": "Pmn2_1", "property": "orbital make-up of the electronic states", "method": {"name": "r²SCAN, with Löwdin's projections of the states", "program": "our DFT code", "known_error": "In our tests on 61 crystals, our DFT code and VASP agreed within 0.05 eV on a centre and 1 point on a share nine times in ten, but another choice of orbitals often changes a share by 10 to 60% of itself, and typically moves a centre by 0.1 eV, or by 0.3 for an early metal's d and 0.7 for a metal's p."}, "notes": ["Our DFT code projects the states on free atoms' orbitals, made orthogonal by Löwdin's method, and our own script averages over energy, so counts and shares are approximate.", "A shell's centre is the mean energy of the middle 80% of its filled states, over all its element's atoms, and its marks are the means around their 10% and 90% points. Its count includes its share of the bonds, so a formally empty shell has one too.", "Energies are from the valence-band top, and states are counted down to −12 eV, or −17 for Y 4d, Nb 4d, Sb 5s and Sb 5p. A shell may have gaps between its marks, so its centre is a mean and needn't be a level. Weight in a distant band can pull a mark far out, and the centre too.", "The shares of the highest filled and the lowest empty state are means over any states that are degenerate with them. Those within 0.3 eV can differ, since a flatter band nearby can outweigh that state.", "The rest of the states lies in shells that aren't named, such as most elements' outer s, or in no orbital, as between the atoms. Most metals' empty p shells aren't projected on, so their neighbours' counts and shares take in part of that weight.", "The d shell of Y is wide enough to take in part of the neighbours' states, so its weight in the filled states can be too high.", "These states are calculated without spin–orbit coupling, which would split Sb 5p."], "caution": "The crystal's structure or ground state is in some doubt; see the notes after the results.", "structure": {"cell": {"a": 4.476, "b": 8.972, "c": 6.337}, "sites": [["Y", "2a", 0, 0.1236, 0], ["Nb", "2a", 0, 0.6208, 0.0142], ["Rh", "2a", 0, 0.3905, 0.2737], ["Rh", "2a", 0, 0.849, 0.2341], ["Sb", "2a", 0, 0.13, 0.4957], ["Sb", "2a", 0, 0.624, 0.523]], "relaxed_in": "r²SCAN", "starting_structure": "a calculated one from the Open Quantum Materials Database"}, "values": {"filled_shells": {"Y 4d": {"electrons_per_atom": 2.2, "centre_eV": -2.3, "lower_mark_eV": null, "upper_mark_eV": -0.4}, "Nb 4d": {"electrons_per_atom": 4.1, "centre_eV": -2.48, "lower_mark_eV": -5.2, "upper_mark_eV": -0.7}, "Rh 4d": {"electrons_per_atom": 8.4, "centre_eV": -2.82, "lower_mark_eV": -4.4, "upper_mark_eV": -1.2}, "Sb 5s": {"electrons_per_atom": 1.5, "centre_eV": -9.96, "lower_mark_eV": -10.5, "upper_mark_eV": -6.7}, "Sb 5p": {"electrons_per_atom": 3.5, "centre_eV": -3.27, "lower_mark_eV": -5.0, "upper_mark_eV": -0.8}}, "shares_within_0.3_eV_of_the_valence_band_top_percent": {"Y 4d": 30, "Nb 4d": 26, "Rh 4d": 21, "Sb 5p": 18, "Sb 5s": 1, "the rest": 5}, "shares_within_0.3_eV_of_the_conduction_band_bottom_percent": {"Nb 4d": 70, "Rh 4d": 15, "Sb 5p": 7, "Y 4d": 4, "Sb 5s": 2, "the rest": 3}, "shares_of_the_highest_filled_state_percent": {"Y 4d": 35, "Nb 4d": 30, "Rh 4d": 17, "Sb 5p": 14, "the rest": 4}, "shares_of_the_lowest_empty_state_percent": {"Nb 4d": 76, "Rh 4d": 13, "Sb 5p": 4, "Y 4d": 4, "Sb 5s": 1, "the rest": 2}}, "ground_state": {"method": "r²SCAN", "program": "our DFT code", "energy_above_hull_meV_per_atom": 0, "magnetic_order": "none"}, "notes_on_the_results": {"notes": ["Part of Y 4d lies far down, among the s bands, which pull its lower mark down to −7.0 eV, so that isn't given as a value.", "The remaining notes are on the crystal's structure and ground state.", "Without spin–orbit coupling, a narrow gap in r²SCAN of a compound of Sb, Te, Hg or Tl can be too wide as well as too narrow."]}, "run_times": {"this_property": ["Our DFT code, r²SCAN single point with density of states (12 atoms, 140 k-points, 819-point k-mesh for the density of states): 52 s on 16 vCPUs (AMD EPYC)."]}}